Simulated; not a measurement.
{"formula": "Y6ZnS4", "space_group": "Cmcm", "property": "optical response and colour of a metal", "method": {"name": "r²SCAN", "program": "dft", "known_error": "In our tests on 21 metals, its reflectance near 633 nm missed the measured one by 4 percentage points in the median, but by 19 to 28 in copper, TiN and AuAl₂, and in an earlier test by 38 in VN."}, "notes": ["The spectrum is that of independent particles, without local fields or spin–orbit coupling. The free electrons' damping isn't calculated, but taken as 0.1 eV. The transitions between bands are smeared by 0.1 eV, and their lifetimes, which would smooth peaks and dips, are left out.", "A reflectance is a flat surface's at normal incidence, and the colour is that of its mirror reflection in daylight. They and ε are means over polarisations. The film is free-standing and has that mean ε, and the sunlight is AM1.5G. The sphere is far smaller than the wavelength, and a value for a range is a mean over photon energy.", "The lowest plasmon is taken as the first energy at which ε₁ rises through zero with an ε₂ under 2, or under 5 if that zero is sharp. The strongest peak of energy loss can lie far higher. Over 8 eV ε₁ often grazes zero, so the plasmon can be many eV wide, and another zero could have counted. Its energy hasn't been tested against measurement."], "values": {"unscreened_plasma_energy_of_free_electrons_eV": 2.6, "least_unscreened_plasma_energy_over_polarisations_eV": 2.2, "polarisation_of_plasmon_and_onset": "along a", "lowest_plasmon_eV": 15.04, "interband_onset_eV": null, "reflectance_percent": {"450 nm": 33, "550 nm": 50, "633 nm": 59, "650 nm": 59}, "permittivity_at_633_nm": {"ε1": -6.6, "ε2": 10}, "interband_ε2": {"0.5 eV": 59, "0.75 eV": 36, "1 eV": 26, "1.25 eV": 21, "1.5 eV": 18, "2 eV": 9.5, "3 eV": 5.6, "5 eV": 4.5}, "plasmonic_quality_−ε1/ε2_at_633_nm": 0.64, "colour_CIELAB": {"L*": 76, "a*": 3, "b*": 19, "C*": 19}, "sunlight_absorbed_by_an_opaque_piece_percent": 45, "daylight_through_a_10_nm_film_percent": 50, "width_of_hyperbolic_range_eV": 0.0, "absorption_of_a_small_sphere_in_water_um2_per_um3": {"400 to 700 nm": 34, "700 to 1350 nm": 7.3}, "mean_interband_ε2_from_800_to_2500_nm": 30}, "structure": {"cell": {"a": 3.911, "b": 12.909, "c": 20.039}, "sites": [["Y", "4a", 0, 0, 0], ["Y", "4c", 0, 0.1654, 0.25], ["Y", "8f", 0, 0.2726, 0.5863], ["Y", "8f", 0, 0.4543, 0.1627], ["Zn", "4c", 0, 0.8387, 0.25], ["S", "8f", 0, 0.0905, 0.1225], ["S", "8f", 0, 0.3617, 0.0396]], "relaxed_in": "r²SCAN", "starting_structure": "a calculated one from the Alexandria database"}, "ground_state": {"method": "r²SCAN", "program": "dft", "energy_above_hull_meV_per_atom": 0, "magnetic_order": "none"}, "notes_on_the_results": {"notes": ["The free electrons' plasma energy is 2.60 eV (2.8 along a, 2.8 along b and 2.2 along c). The plasmon is given for light polarised along a, where the crystal conducts best. That polarisation's ε₁ first rises through zero at 2.92 eV, but with an ε₂ of 4.6 that is too damped to count as a plasmon. With such a loss a zero counts only if its width is under a fifth of its energy, and this one's width is more than that energy. The lowest zero that is sharp, or has little loss, is the plasmon at 15.04 eV.", "For light polarised along a, the ε₂ of the transitions between bands is already over 1 at 0.3 eV, the lowest energy that is looked at, so no onset is given. A clear window, in which it stays under 1 just above the plasmon, is looked for only where the plasmon lies under 5 eV.", "At 633 nm, by axis, ε is −6.8 + 9.3i along a, −4.3 + 9.1i along b and −8.8 + 13i along c. Depending on the polarisation, it reflects 61% along a, 53% along b and 64% along c, a contrast of 11 points.", "Between 0.5 and 5 eV, a small sphere of it in water absorbs with its most prominent peak at 3.44 eV, where its cross-section for each volume is 45 μm² per μm³ and ε is 0.06 + 4.8i for the polarisation that absorbs most. The sphere's plasmon needs ε₁ near −3.5 and a small ε₂.", "From 2.52 eV to 2.95 eV, ε₁ is negative for one polarisation and positive for another, and that is the widest of several such stretches. But to count as hyperbolic it has to be larger in size than ε₂ in both, and no such range is 0.05 eV wide. Within that stretch it comes nearest at 2.74 eV, where ε is −0.65 + 4.7i along a, 0.82 + 5.8i along b and −0.82 + 6.0i along c."]}, "run_times": {"this_property": ["r²SCAN single point with independent-particle optics (22 atoms, 160 k-points, 305 bands, k·p interpolation between the k-points): 1.9 min on 16 vCPUs (AMD EPYC)."]}}